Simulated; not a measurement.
{"title": "Ligand swap with a co-reactant, on α-cristobalite SiO₂(101) with 4.9 single silanols per nm²: first MoCl₅ binds at O–H and loses Cl as HCl; and in this step BEt₃ swaps Et for the grafted group's Cl", "sort": "ligand swap with a co-reactant", "process": "Steps of this sort occur in a co-reactant's half-cycle of atomic layer deposition. These molecules and this surface are one of many combinations that were calculated for comparison, and need not be a working process.", "equation": "O–MoCl₄* + BEt₃ → O–MoEtCl₃* + BEt₂Cl", "notation": "A star marks what is bound to the surface. The atoms before a grafted atom count the surface's hydrogens that its ligands have taken, and it may be bonded to more. Et is ethyl.", "surface": "α-cristobalite SiO₂(101) with 4.9 single silanols per nm², carrying the product of O–H* + MoCl₅ → O–MoCl₄* + HCl. Its Mo atom is bonded to one O of the face's own", "molecules": ["MoCl₅, molybdenum pentachloride", "BEt₃, triethylborane"], "series": [{"series": "on α-cristobalite SiO₂(101) with 4.9 single silanols per nm²: first MCl₅ binds at O–H and loses Cl as HCl; and in this step BEt₃ swaps Et for the grafted group's Cl", "what_changes": "the central atom M", "here": "Mo"}, {"series": "on α-cristobalite SiO₂(101) with 4.9 single silanols per nm²: first a precursor of Mo binds at O–H and loses Cl as HCl; and in this step BEt₃ swaps Et for the grafted group's Cl", "what_changes": "the rest of the precursor", "here": "MoCl₅"}, {"series": "on α-cristobalite SiO₂(101) with 4.9 single silanols per nm²: first MoCl₅ binds at O–H and loses Cl as HCl; and in this step a molecule swaps Et for the grafted group's Cl", "what_changes": "the molecule", "here": "BEt₃"}], "method": {"slab": "The slab was cut from the bulk crystal, with two sheets of tetrahedra. Its lowest layers are held at the bulk's places, and their cut bonds are capped with H. Its top was annealed with the learned potential PET-MAD-S 1.6, and r²SCAN+rVV10 then chose among several forms. The cell has r²SCAN+rVV10's own lattice constants. For this record DFT relaxed all but the 40 held atoms of the slab's 116 (MoSi₃₂H₁₅O₆₄Cl₄), in a periodic cell of 12.86 by 12.86 Å at 99° (1.63 nm²) that is 27.5 Å high.", "dft": "Plane-wave PAW DFT in our DFT code, with a cutoff of 540 eV (around which the plane waves fade out), the Γ point alone, Gaussian smearing of 0.01 eV and a dipole correction. Each gas is one molecule in a box, at the same cutoff. Structures were converged on r²SCAN+rVV10's own forces, to 0.03 eV/Å unless a doubt says otherwise, by our optimiser, in which a learned potential only chooses the next point. Each energy is then a single point with a search for lower electronic states, magnetic ones included. The values in HSE06-D3(BJ), rev-vdW-DF2 and RPBE are such single points on r²SCAN+rVV10's structures, and not those methods' own minima or saddles. RPBE has no dispersion term, so can put a state that dispersion binds, as it does a large adsorbed molecule, far too high.", "search": "Paths were searched with the potential PET-MAD (PET-MAD-S 1.6, learned from r²SCAN without spin), with D3(BJ) added. From 4 choices of reacting atoms it relaxed 224 poses with the bonds half made, tried to climb from 33 of them to saddles, and drove the bonds from 20 other starts, and found 53 paths, repeats included. A second learned potential made 157 further searches for saddles and relaxed 200 poses of the adsorbed gas. The path that is given began as the second potential's proposal. 6 of the lowest paths were then tried in DFT. The record gives one that runs downhill from the gas if there is one, and otherwise the lowest, preferring those without side reactions. Each saddle has a negative curvature in DFT, and was followed down on both sides. A lower path, or another reaction altogether, may exist. Any barrier between the gas and the path's start wasn't searched for in DFT. For the adsorbed gas, DFT also began from a like step's form, with this step's elements put in and relaxed on a learned potential.", "clusters": "A value “on a cluster” is the slab's in HSE06-D3(BJ), plus the named method's less HSE06-D3(BJ)'s on C6H20BCl4MoO2Si, which is cut from each structure around the reacting atoms, with H on its 4 cut bonds. A gas is its own cluster. Those runs are our DFT code's, all-electron and scalar-relativistic, with the functionals in x2c-TZVPPall with added diffuse functions, and with no counterpoise correction. Whatever the cluster leaves out, such as most of a molecule's binding by dispersion, stays the hybrid's. As a test of the cut, the change from r²SCAN+rVV10 to HSE06-D3(BJ) in the barrier differs by 0.03 eV between cluster and slab, or 4% of that value.", "zero_point_terms": "They are harmonic, from the vibrations of 20 atoms at and around the reacting bonds, with all the others held. Each is for r²SCAN+rVV10's own states, and needn't suit a method whose value is between others. None is given for a value whose free molecule isn't wholly among those atoms."}, "known_errors": ["This sort of step hasn't been checked against measurements. Where 17 of our saddles' energies from the gas were set against experiments, mostly for small molecules on silicon and metals, r²SCAN+rVV10 was off by 0.38 eV on average (70% of their mean size), and too low in 16. On the same structures the error was 0.30 eV (55%) in rev-vdW-DF2, 0.28 eV (51%) in RPBE.", "In 97 random steps of this kind, searched with one potential, a second search with twice the tries found a path more than 0.1 eV lower, or one with no barrier, in 16, where barriers averaged 0.9 eV. Three slower ones hadn't ended, and neither search can find a mechanism that wasn't among its routes.", "On our structures, mostly of non-metals, VASP's single points repeated 133 of r²SCAN+rVV10's barriers to 0.008 eV on average (1% of their mean size), and 159 reaction energies to 0.012 eV (1%). A finer k-mesh moved such values by under 0.01 eV on average (under 1%), and by 0.17 eV at most.", "Energies are electronic ones, extrapolated to no smearing, with no zero-point, thermal or entropy terms and no spin–orbit coupling. They hold for this slab and coverage, and the slab's size wasn't varied for this case."], "reacting_bonds": {"site_and_mechanism": "through a ring of four atoms", "bonds_to_form": ["Mo112–C119", "B117–Cl116"], "bonds_to_break": ["C119–B117"], "bonds_free_to_break_or_stay": ["Mo112–Cl116"]}, "outcome": "One saddle was found on the path.", "values": [{"quantity": "barrier", "definition": "The energy of the saddle less that of the adsorbed complex. The path itself starts 0.24 eV above the latter, and no barrier between those two was calculated. In RPBE, another of the path's saddles or minima gives a larger value, which is the one given.", "eV": {"r²SCAN+rVV10": 0.82, "HSE06-D3(BJ)": 0.87, "rev-vdW-DF2": 0.78, "RPBE": 1.29, "ωB97M-V on a cluster": 0.95}, "agreement": "The slab's 3 methods with dispersion span 0.09 eV, or 11% of r²SCAN+rVV10's value.", "zero_point_term_to_add_eV": {"r²SCAN+rVV10": 0.01}}, {"quantity": "saddle's energy from the gas", "definition": "The energy of the saddle less that of the reactants apart. It's negative where the saddle lies below the gas's level.", "eV": {"r²SCAN+rVV10": 0.19, "HSE06-D3(BJ)": 0.36, "rev-vdW-DF2": 0.28, "RPBE": 1.57, "ωB97M-V on a cluster": 0.36}, "agreement": "The slab's 3 methods with dispersion agree on the sign, and span 0.17 eV, or 89% of r²SCAN+rVV10's value. RPBE, without dispersion, has the same sign as r²SCAN+rVV10."}, {"quantity": "reverse barrier", "definition": "The energy of the saddle less that of the path's end.", "eV": {"r²SCAN+rVV10": 0.58, "HSE06-D3(BJ)": 0.74, "rev-vdW-DF2": 0.48, "RPBE": 0.64, "ωB97M-V on a cluster": 0.82}, "agreement": "The slab's 3 methods with dispersion span 0.26 eV, or 45% of r²SCAN+rVV10's value.", "zero_point_term_to_add_eV": {"r²SCAN+rVV10": 0.03}}, {"quantity": "largest rise", "definition": "Each method's own largest rise from one state to a later one, between the reactants and the products, among the states that it calculated. In r²SCAN+rVV10 it's from the adsorbed complex to the saddle.", "eV": {"r²SCAN+rVV10": 0.82, "HSE06-D3(BJ)": 0.87, "rev-vdW-DF2": 0.78, "RPBE": 1.57, "ωB97M-V on a cluster": 0.95}, "agreement": "The slab's 3 methods with dispersion span 0.09 eV, or 11% of r²SCAN+rVV10's value.", "zero_point_term_to_add_eV": {"r²SCAN+rVV10": 0.01}}, {"quantity": "adsorption energy", "definition": "The energy of the adsorbed complex less that of the reactants apart. It's negative where the gas binds, before it reacts. Only places near the reacting sites were searched.", "eV": {"r²SCAN+rVV10": -0.62, "HSE06-D3(BJ)": -0.51, "rev-vdW-DF2": -0.5, "RPBE": 0.79, "ωB97M-V on a cluster": -0.59}, "agreement": "The slab's 3 methods with dispersion agree on the sign, and span 0.12 eV, or 19% of r²SCAN+rVV10's value. RPBE, without dispersion, has the opposite sign to r²SCAN+rVV10."}, {"quantity": "reaction energy", "definition": "The energy of the products apart less that of the reactants apart. It's negative where the step releases energy. The surface after was relaxed from this path's end, and may not be in its lowest form.", "eV": {"r²SCAN+rVV10": -0.18, "HSE06-D3(BJ)": -0.22, "rev-vdW-DF2": -0.05, "RPBE": 0.11, "ωB97M-V on a cluster": -0.3}, "agreement": "The slab's 3 methods with dispersion agree on the sign, and span 0.17 eV, or 94% of r²SCAN+rVV10's value. RPBE, without dispersion, has the opposite sign to r²SCAN+rVV10."}, {"quantity": "reaction energy before anything leaves", "definition": "The energy of the path's end less that of the reactants apart.", "eV": {"r²SCAN+rVV10": -0.39, "HSE06-D3(BJ)": -0.38, "rev-vdW-DF2": -0.2, "RPBE": 0.93, "ωB97M-V on a cluster": -0.46}, "agreement": "The slab's 3 methods with dispersion agree on the sign, and span 0.19 eV, or 49% of r²SCAN+rVV10's value. RPBE, without dispersion, has the opposite sign to r²SCAN+rVV10."}, {"quantity": "desorption energy of what leaves", "definition": "The energy of the products apart less that of the path's end. It includes the surface's relaxation afterwards, and no barrier to it was searched for.", "eV": {"r²SCAN+rVV10": 0.21, "HSE06-D3(BJ)": 0.16, "rev-vdW-DF2": 0.15, "RPBE": -0.83, "ωB97M-V on a cluster": 0.16}, "agreement": "The slab's 3 methods with dispersion agree on the sign, and span 0.06 eV, or 29% of r²SCAN+rVV10's value. RPBE, without dispersion, has the opposite sign to r²SCAN+rVV10."}], "rate_constants": {"about": "log₁₀ of rates in s⁻¹ over one saddle at one site, by harmonic transition-state theory. Each takes its method's energies, and r²SCAN+rVV10's quantum vibrations of the atoms that the zero-point terms cover, with those under 50 cm⁻¹ raised to that. The spread is that of the methods with dispersion. It isn't the whole error, since tunnelling, other paths, anharmonic motion and the other atoms' entropy are left out. None is given where a barrier is too low for the theory, or from a molecule that the method binds by under 3kT. They haven't been checked against measurements, and aren't rates of growth or etching.", "tables": [{"of": "From the adsorbed complex over the saddle. The molecule can desorb instead, so this doesn't rank gases by how readily they react. In RPBE another saddle or minimum gives a larger rise, so there the step is probably slower.", "rates": [{"celsius": 100, "log10_per_second": {"r²SCAN+rVV10": 0.7, "HSE06-D3(BJ)": 0.0, "rev-vdW-DF2": 1.2, "RPBE": null, "ωB97M-V on a cluster": -1.1}, "spread_in_decades": 2.3}, {"celsius": 200, "log10_per_second": {"r²SCAN+rVV10": 3.1, "HSE06-D3(BJ)": 2.5, "rev-vdW-DF2": 3.4, "RPBE": null, "ωB97M-V on a cluster": 1.6}, "spread_in_decades": 1.8}, {"celsius": 300, "log10_per_second": {"r²SCAN+rVV10": 4.6, "HSE06-D3(BJ)": 4.1, "rev-vdW-DF2": 4.9, "RPBE": null, "ωB97M-V on a cluster": 3.4}, "spread_in_decades": 1.5}, {"celsius": 400, "log10_per_second": {"r²SCAN+rVV10": 5.7, "HSE06-D3(BJ)": 5.2, "rev-vdW-DF2": 5.9, "RPBE": null, "ωB97M-V on a cluster": 4.6}, "spread_in_decades": 1.3}]}, {"of": "Backwards from the path's end over the saddle. The molecule can desorb instead, so this doesn't rank gases by how readily they react.", "rates": [{"celsius": 100, "log10_per_second": {"r²SCAN+rVV10": 3.4, "HSE06-D3(BJ)": 1.3, "rev-vdW-DF2": 4.7, "RPBE": null, "ωB97M-V on a cluster": 0.2}, "spread_in_decades": 4.5}, {"celsius": 200, "log10_per_second": {"r²SCAN+rVV10": 5.1, "HSE06-D3(BJ)": 3.4, "rev-vdW-DF2": 6.1, "RPBE": null, "ωB97M-V on a cluster": 2.6}, "spread_in_decades": 3.5}, {"celsius": 300, "log10_per_second": {"r²SCAN+rVV10": 6.2, "HSE06-D3(BJ)": null, "rev-vdW-DF2": null, "RPBE": null, "ωB97M-V on a cluster": 4.1}}, {"celsius": 400, "log10_per_second": {"r²SCAN+rVV10": 7.0, "HSE06-D3(BJ)": null, "rev-vdW-DF2": null, "RPBE": null, "ωB97M-V on a cluster": null}}]}]}, "notes": ["A separate search over sites and conformers found no product of this equation alone that lies more than 0.05 eV below this path's."], "states": {"about": "All of these are r²SCAN+rVV10's, unless a key names another method. An atom's number is its place in the cell, and a bonded neighbour is any atom within about 1.3 times the sum of the covalent radii, which at a saddle can be a mere contact. Energies count from the surface before the step, with any arriving gas far away. An imaginary wavenumber is from DFT's curvature along a direction that the optimiser's model gave, so its size is a lower limit. Stiff vibrations are the harmonic ones above 1300 cm⁻¹, of the atoms around the reacting bonds alone. Atoms' moments are Hirshfeld's. A slab's gap and edges are those of the whole thin slab at its k-points, surface states and underside included, so they aren't the material's own. Where a molecule has no bound empty level, its LUMO is a state of its box. The dipole is the whole cell's, and is positive where its positive end is on top.", "in_order": [{"state": "the surface before the step", "is": "a minimum", "lengths_Å": {"Mo112–Cl116": 2.25}, "bonded_neighbours_Å": {"Mo112": "O98 1.79, Cl115 2.25, Cl116 2.25, Cl114 2.29, Cl113 2.39", "Cl116": "Mo112 2.25"}, "bader_charges_e": {"Mo112": 2.23, "Cl116": -0.42}, "moments_muB": {"cell": 1.0, "Mo112": 0.78}, "gap_eV": {"r²SCAN+rVV10": 0.9, "HSE06-D3(BJ)": 2.12}, "band_edges_from_the_vacuum_eV": {"r²SCAN+rVV10": {"highest_filled": -6.77, "lowest_empty": -5.87}, "HSE06-D3(BJ)": {"highest_filled": -7.68, "lowest_empty": -5.55}}, "dipole_e_Å": -0.21}, {"state": "the arriving gas", "is": "a molecule of BC₆H₁₅", "lengths_Å": {"C119–B117": 1.57}, "bonded_neighbours_Å": {"B117": "C126 1.57, C119 1.57, C133 1.57", "C119": "H123 1.09, H124 1.09, C118 1.55, B117 1.57"}, "bader_charges_e": {"B117": 2.05, "C119": -0.62}, "homo_lumo_gap_eV": {"r²SCAN+rVV10": 5.97, "HSE06-D3(BJ)": 6.82}}, {"state": "the adsorbed complex", "is": "a minimum off the path, the lowest that was found with the gas whole, which may lie at another site", "energy_eV": -0.62, "lengths_Å": {"C119–B117": 1.58, "C119–H111": 2.33, "B117–Cl114": 3.18}, "bonded_neighbours_Å": {"H111": "O108 0.96", "Cl114": "Mo112 2.40", "B117": "C126 1.57, C133 1.57, C119 1.58", "C119": "H123 1.10, H124 1.10, C118 1.54, B117 1.58"}, "bader_charges_e": {"H111": 0.62, "Cl114": -0.55, "B117": 2.05, "C119": -0.63, "sum over the atoms from the gas": 0.01}, "moments_muB": {"cell": 1.0, "Mo112": 0.8}, "gap_eV": {"r²SCAN+rVV10": 0.95, "HSE06-D3(BJ)": 2.16}, "dipole_e_Å": -0.23, "other_bonds_since_the_reactants": "O105–Mo112 formed"}, {"state": "the path's start", "is": "a minimum", "energy_eV": -0.38, "lengths_Å": {"Mo112–C119": 4.4, "B117–Cl116": 3.22, "C119–B117": 1.58, "Mo112–Cl116": 2.3}, "bonded_neighbours_Å": {"Mo112": "O98 1.79, Cl113 2.24, Cl114 2.25, Cl116 2.30, Cl115 2.39", "Cl116": "Mo112 2.30", "B117": "C133 1.57, C126 1.57, C119 1.58", "C119": "H124 1.10, H123 1.10, C118 1.53, B117 1.58"}, "bader_charges_e": {"Mo112": 2.23, "Cl116": -0.44, "B117": 2.05, "C119": -0.63, "sum over the atoms from the gas": 0.0}, "moments_muB": {"cell": 1.0, "Mo112": 0.78}, "gap_eV": {"r²SCAN+rVV10": 0.77, "HSE06-D3(BJ)": 1.77}, "dipole_e_Å": -0.2}, {"state": "the saddle", "is": "a saddle", "energy_eV": 0.19, "lengths_Å": {"Mo112–C119": 2.32, "B117–Cl116": 1.9, "C119–B117": 2.16, "Mo112–Cl116": 2.47}, "angles_deg": {"B117–C119–Mo112": 84, "Cl116–Mo112–C119": 85, "C119–B117–Cl116": 106, "Mo112–Cl116–B117": 85}, "imaginary_wavenumber_per_cm": 148, "bonded_neighbours_Å": {"Mo112": "O98 1.83, H124 1.98, Cl114 2.30, Cl113 2.31, Cl115 2.37, Cl116 2.47, C119 2.32", "Cl116": "B117 1.90, Mo112 2.47", "B117": "C133 1.57, C126 1.58, Cl116 1.90", "C119": "H123 1.09, H124 1.13, C118 1.51, Mo112 2.32"}, "bader_charges_e": {"Mo112": 2.16, "Cl116": -0.62, "B117": 1.9, "C119": -0.34}, "moments_muB": {"cell": 1.0, "Mo112": 0.85}, "gap_eV": {"r²SCAN+rVV10": 1.1, "HSE06-D3(BJ)": 2.29}, "dipole_e_Å": 0.46, "other_bonds_since_the_reactants": "Mo112–H124 formed"}, {"state": "the path's end", "is": "a minimum", "energy_eV": -0.39, "lengths_Å": {"Mo112–C119": 2.13, "B117–Cl116": 1.83, "C119–B117": 3.42, "Mo112–Cl116": 2.94}, "bonded_neighbours_Å": {"Mo112": "O98 1.83, C119 2.13, Cl115 2.31, Cl114 2.32, Cl113 2.33, Cl116 2.94", "Cl116": "B117 1.83, Mo112 2.94", "B117": "C133 1.55, C126 1.56, Cl116 1.83", "C119": "H123 1.09, H124 1.12, C118 1.51, Mo112 2.13"}, "bader_charges_e": {"Mo112": 2.12, "Cl116": -0.69, "B117": 2.05, "C119": -0.28}, "moments_muB": {"cell": 1.0, "Mo112": 0.84}, "gap_eV": {"r²SCAN+rVV10": 1.12, "HSE06-D3(BJ)": 2.35}, "dipole_e_Å": 0.39}, {"state": "the surface after the step", "is": "a minimum", "lengths_Å": {"Mo112–C119": 2.12}, "bonded_neighbours_Å": {"Mo112": "O98 1.81, C119 2.12, Cl114 2.31, Cl115 2.31, Cl113 2.31", "C119": "H124 1.09, H123 1.09, C118 1.53, Mo112 2.12"}, "bader_charges_e": {"Mo112": 2.1, "C119": -0.26}, "moments_muB": {"cell": 1.0, "Mo112": 0.82}, "gap_eV": {"r²SCAN+rVV10": 1.34, "HSE06-D3(BJ)": 2.58}, "band_edges_from_the_vacuum_eV": {"r²SCAN+rVV10": {"highest_filled": -6.31, "lowest_empty": -4.97}, "HSE06-D3(BJ)": {"highest_filled": -7.17, "lowest_empty": -4.59}}, "dipole_e_Å": -0.02}, {"state": "the leaving gas", "is": "a molecule of BC₄H₁₀Cl", "lengths_Å": {"B117–Cl116": 1.77}, "stiff_vibrations_per_cm": [1329, 1415, 1421, 2965, 2966, 3013, 3018], "bonded_neighbours_Å": {"Cl116": "B117 1.77", "B117": "C126 1.56, C133 1.56, Cl116 1.77"}, "bader_charges_e": {"Cl116": -0.74, "B117": 2.06}, "homo_lumo_gap_eV": {"r²SCAN+rVV10": 5.71, "HSE06-D3(BJ)": 6.62}}]}, "structures": {"about": "Positions in Å of the reacting groups and the atoms that hold them, with the vacuum along +z. The slab is periodic in its plane, so two bonded atoms may be printed a cell apart. The minima and saddles are r²SCAN+rVV10's.", "the path's start": "O98 1.32 11.21 13.78; Mo112 1.15 10.97 15.54; Cl113 -0.44 12.13 16.62; Cl114 2.57 9.62 16.64; Cl115 2.65 12.76 16.02; Cl116 -0.31 9.21 15.29; B117 -1.63 8.18 18.04; C118 0.69 7.77 19.29; C119 -0.47 8.70 18.96; H120 1.44 8.25 19.93; H121 0.35 6.87 19.81; H122 1.20 7.44 18.38; H123 -0.94 9.06 19.89; H124 -0.09 9.64 18.52; C125 -3.96 8.83 18.78; C126 -2.85 9.13 17.75; H127 -4.84 9.46 18.61; H128 -3.61 9.01 19.80; H129 -4.28 7.79 18.73; H130 -2.57 10.19 17.84; H131 -3.25 8.99 16.75; C132 -2.70 6.24 16.55; C133 -1.63 6.69 17.55; H134 -2.59 6.78 15.61; H135 -2.63 5.17 16.35; H136 -3.71 6.44 16.92; H137 -0.63 6.44 17.16; H138 -1.69 6.07 18.46", "the saddle": "O98 1.25 11.12 13.88; Mo112 1.05 11.02 15.70; Cl113 -0.61 12.60 16.02; Cl114 2.64 9.39 16.07; Cl115 2.68 12.70 16.05; Cl116 -0.67 9.36 15.06; B117 -0.92 9.14 16.93; C118 1.11 9.64 18.96; C119 0.47 10.49 17.88; H120 1.72 10.29 19.60; H121 0.36 9.18 19.59; H122 1.76 8.87 18.55; H123 -0.37 11.07 18.27; H124 1.23 11.29 17.66; C125 -2.61 9.61 18.89; C126 -2.29 9.77 17.40; H127 -3.62 9.95 19.11; H128 -1.93 10.19 19.52; H129 -2.53 8.57 19.20; H130 -2.39 10.82 17.09; H131 -3.04 9.23 16.80; C132 -1.56 6.71 16.85; C133 -0.46 7.69 17.33; H134 -1.76 6.83 15.78; H135 -1.25 5.68 17.01; H136 -2.49 6.88 17.39; H137 0.50 7.42 16.89; H138 -0.37 7.58 18.41", "the path's end": "O98 1.16 11.07 13.93; Mo112 1.25 11.13 15.76; Cl113 -0.47 12.66 16.12; Cl114 2.94 9.56 15.92; Cl115 2.80 12.81 16.13; Cl116 -0.70 9.03 15.13; B117 -2.10 8.68 16.26; C118 0.94 8.92 18.16; C119 0.61 10.28 17.60; H120 2.01 8.78 18.31; H121 0.43 8.77 19.12; H122 0.60 8.12 17.50; H123 -0.43 10.55 17.75; H124 1.24 11.08 18.06; C125 -3.07 9.85 18.38; C126 -2.90 9.88 16.85; H127 -3.72 10.66 18.71; H128 -2.11 9.96 18.90; H129 -3.51 8.91 18.72; H130 -2.50 10.84 16.53; H131 -3.89 9.81 16.39; C132 -3.69 6.66 16.88; C133 -2.26 7.19 16.65; H134 -4.17 6.46 15.92; H135 -3.67 5.72 17.44; H136 -4.31 7.37 17.42; H137 -1.70 6.53 15.99; H138 -1.72 7.15 17.61"}, "run_times": ["search for the lowest product with the learned potential PET-MAD and D3(BJ), 2 runs (118 to 138 atoms): 513 to 882 s each on 16 vCPUs (AMD EPYC).", "first guesses at the step's saddles with the learned potential PET-MAD and D3(BJ), 2 runs (118 to 138 atoms): 398 to 655 s each on 16 vCPUs (AMD EPYC).", "relaxations with a learned potential, and not DFT, 3 runs (116 to 138 atoms): 26 to 40 s each on one shared H100.", "checks of the proposed structures with the learned potential PET-MAD and D3(BJ), 3 runs (118 to 138 atoms): 42 to 419 s each on 8 vCPUs (AMD EPYC).", "r²SCAN+rVV10 relaxation in our DFT code, with the learned potential PET-MAD choosing the steps, 18 runs (112 to 138 atoms): 25 to 982 s each on 16 vCPUs (AMD EPYC, AMD EPYC 9755).", "r²SCAN+rVV10 single point in our DFT code, with a search for lower electronic states, 21 runs (112 to 138 atoms): 40 to 314 s each on 16 vCPUs (AMD EPYC, AMD EPYC 9755).", "r²SCAN+rVV10 relaxation of a molecule in our DFT code, with the learned potential PET-MAD choosing the steps, 3 runs (6 to 22 atoms): 55 to 99 s each on 8 vCPUs (AMD EPYC).", "r²SCAN+rVV10 single point of a molecule in our DFT code, with a search for lower electronic states, 3 runs (6 to 22 atoms): 33 to 64 s each on 8 vCPUs (AMD EPYC).", "search for the step's paths with the learned potential PET-MAD and D3(BJ) (138 atoms): 3,684 s on 16 vCPUs (Intel Xeon).", "searches for saddles and their ends with a learned potential, and not DFT, 3 runs (138 atoms): 33 to 133 s each on one shared H100.", "turning groups about their bonds, with no energies: 3 s on 4 vCPUs (AMD EPYC).", "r²SCAN+rVV10 search for saddles and their ends in our DFT code, with the learned potential PET-MAD choosing the steps (138 atoms): 3,363 s on 16 vCPUs (AMD EPYC).", "rev-vdW-DF2 single point of a molecule in our DFT code, with a search for lower electronic states, 2 runs (16 to 22 atoms): 38 to 51 s each on 8 vCPUs (AMD EPYC, Intel Xeon).", "RPBE single point of a molecule in our DFT code, with a search for lower electronic states, 2 runs (16 to 22 atoms): 21 to 33 s each on 8 vCPUs (AMD EPYC, Intel Xeon).", "HSE06-D3(BJ) single point of a molecule in our DFT code, with a search for lower electronic states (22 atoms): 13 s on one H200.", "HSE06-D3(BJ) single point of a molecule in our DFT code, with a search for lower electronic states (16 atoms): 64 s on 8 vCPUs (Intel Xeon).", "rev-vdW-DF2 single point in our DFT code, with a search for lower electronic states (116 atoms): 110 s on 16 vCPUs (AMD EPYC).", "RPBE single point in our DFT code, with a search for lower electronic states (116 atoms): 99 s on 16 vCPUs (AMD EPYC).", "HSE06-D3(BJ) single point in our DFT code, with a search for lower electronic states (116 atoms): 17 s on one H200.", "rev-vdW-DF2 single points on 5 structures in our DFT code, with a search for lower electronic states (138 atoms): 816 s on 16 vCPUs (AMD EPYC 9755).", "RPBE single points on 5 structures in our DFT code, with a search for lower electronic states (138 atoms): 677 s on 16 vCPUs (AMD EPYC 9755).", "HSE06-D3(BJ) single points on 5 structures in our DFT code, with a search for lower electronic states (138 atoms): 91 s on one H100.", "r²SCAN+rVV10 force constants by finite differences in our DFT code, 6 runs (116 to 138 atoms): 640 to 5,171 s each on 16 vCPUs (AMD EPYC, AMD EPYC 9755).", "r²SCAN+rVV10 force constants by finite differences in our DFT code, 2 runs (16 to 22 atoms): 276 to 899 s each on 8 vCPUs (AMD EPYC).", "search for paths from the adsorbed complex with the learned potential PET-MAD and D3(BJ) (138 atoms): 5,709 s on 8 vCPUs (AMD EPYC 9755).", "r²SCAN+rVV10 search for a saddle in our DFT code, with the learned potential PET-MAD choosing the steps (138 atoms): 571 s on 16 vCPUs (AMD EPYC 9755).", "single points of a molecule or a capped cluster in HSE06-D3(BJ), ωB97M-V, r²SCAN+rVV10, in a triple-zeta basis, in our DFT code, 8 runs (13 to 35 atoms): 8 to 713 s each on 8 vCPUs (AMD EPYC, AMD EPYC 9755, Intel Xeon)."]}